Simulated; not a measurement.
{"formula": "CaMn2(PO4)2", "space_group": "C2/c", "property": "Bader charges", "method": {"name": "r²SCAN+U (U = 1.7 eV on Mn), with Bader's analysis of the density", "program": "our DFT code", "known_error": "In our tests on over 100 crystals, our DFT code's and VASP's mean charges of an element differed by 0.01 e in the median, and by about 0.3 e at most, in perchlorates, where our DFT code's match a calculation with all the electrons."}, "notes": ["A Bader charge is not an oxidation state: in a salt it's usually smaller, and in an alloy it also counts how the atoms share the space.", "Our own script averages the atoms' charges, and gives any maximum of the density on a bond between two like atoms of a non-metal or metalloid to those atoms.", "The remaining notes are on the crystal's structure and ground state.", "In our tests on oxides of divalent Mn or Ni, the gap in r²SCAN with a U was mostly too narrow, by up to 1.8 eV.", "r²SCAN+U can choose the wrong magnetic order, or give one to a crystal that really has none."], "structure": {"cell": {"a": 16.468, "b": 5.129, "c": 17.589, "beta": 116.47}, "sites": [["Ca", "8f", 0.2366, 0.0922, 0.1542], ["Mn", "4a", 0, 0, 0], ["Mn", "4e", 0, 0.692, 0.25], ["Mn", "8f", 0.1201, 0.4461, 0.9603], ["P", "8f", 0.0968, 0.4683, 0.6315], ["P", "8f", 0.1592, 0.0436, 0.3904], ["O", "8f", 0.0121, 0.4737, 0.6479], ["O", "8f", 0.0781, 0.3389, 0.0571], ["O", "8f", 0.1062, 0.0185, 0.9422], ["O", "8f", 0.1094, 0.1939, 0.603], ["O", "8f", 0.1162, 0.095, 0.8037], ["O", "8f", 0.1657, 0.3414, 0.3829], ["O", "8f", 0.182, 0.4423, 0.2087], ["O", "8f", 0.2451, 0.424, 0.0645]], "relaxed_in": "r²SCAN+U (U = 1.7 eV on Mn)", "starting_structure": "a calculated one from the Materials Project"}, "values": {"mean_charges_e": {"Ca": 1.67, "Mn": 1.58, "P": 3.87, "O": -1.57}, "mean_basin_volumes_Å3": {"Ca": 12.4, "Mn": 11.1, "P": 2.8, "O": 15.7}}, "ground_state": {"method": "r²SCAN+U", "program": "our DFT code", "energy_above_hull_meV_per_atom": 5, "magnetic_order": "ferrimagnetic"}, "notes_on_the_results": {"notes": ["The remaining notes are on the crystal's structure and ground state.", "The crystal's relaxation began in space group Cc with 52 atoms in the primitive cell, and ended within 0.03 Å of the higher symmetry of space group C2/c."]}, "run_times": {"this_property": ["Our DFT code, r²SCAN+U single point with Bader charges (52 atoms, 100 k-points, spin-polarised): 6.0 min on 16 vCPUs (Intel Xeon)."]}}